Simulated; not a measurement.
{"formula": "C16H14CaN2O4", "space_group": "C2/c", "property": "band gap under pressure", "method": {"name": "r²SCAN+rVV10, from cells of slightly less and more volume with the shape and atoms relaxed, at 0 K", "program": "dft", "known_error": "In our tests of r²SCAN on nine mostly stiff crystals without moments, the gap's dE/d ln V was on average 1.0 eV from the measured one and its dE/dP 7 meV per GPa, though a soft crystal's error per GPa can be many times that."}, "notes": ["Its molecules, chains or layers are only weakly bound to one another, so the modulus, and any slope per GPa, is rough.", "The remaining notes are on the crystal's structure and ground state.", "The gap in r²SCAN+rVV10 is typically 20 to 30% too narrow, by our tests."], "structure": {"cell": {"a": 10.418, "b": 20.745, "c": 6.738, "beta": 104.48}, "sites": [["Ca", "4e", 0, 0.0517, 0.25], ["C", "8f", 0.0328, 0.2101, 0.3576], ["C", "8f", 0.0353, 0.3286, 0.3497], ["C", "8f", 0.07, 0.2695, 0.4586], ["C", "8f", 0.121, 0.1529, 0.6515], ["C", "8f", 0.1412, 0.2677, 0.6658], ["C", "8f", 0.1488, 0.4587, 0.9953], ["C", "8f", 0.1674, 0.209, 0.7621], ["C", "8f", 0.2286, 0.0509, 0.0821], ["O", "8f", 0.1236, 0.0208, 0.9905], ["O", "8f", 0.2316, 0.0869, 0.2319], ["N", "8f", 0.0569, 0.1529, 0.4557], ["H", "8f", 0.0667, 0.3731, 0.432], ["H", "8f", 0.0647, 0.4326, 0.9016], ["H", "8f", 0.1269, 0.4899, 0.4968], ["H", "8f", 0.1353, 0.106, 0.7254], ["H", "8f", 0.1744, 0.313, 0.7427], ["H", "8f", 0.1671, 0.4423, 0.1541], ["H", "8f", 0.2212, 0.2046, 0.9212]], "relaxed_in": "r²SCAN+rVV10", "starting_structure": "a measured one from the Crystallography Open Database"}, "values": {"gap_slope_with_pressure_meV_per_GPa": -101, "gap_slope_with_log_volume_eV": 1.69, "least_direct_gap_slope_with_log_volume_eV": 1.68, "hydrostatic_bulk_modulus_GPa": 16.7}, "ground_state": {"method": "r²SCAN+rVV10", "program": "dft", "energy_above_hull_meV_per_atom": 146, "band_gap_eV": 2.96, "magnetic_order": "none"}, "notes_on_the_results": {"notes": ["With 2% less and more volume (steps of 0.02 in ln V), and the shape and atoms relaxed, the pressure changes by +0.37 and −0.30 GPa, which is a bulk modulus of 16.7 GPa. Each 1% of volume changes a by 0.65%, b by 0.18% and c by 0.06%, and the angles too.", "The r²SCAN+rVV10 gap changes by −35 meV when squeezed and by +33 meV when stretched, so dE/d ln V is 1.69 eV and dE/dP is −101.3 meV per GPa.", "The gap stays direct, so the least direct gap has nearly the same slope."]}, "run_times": {"this_property": ["r²SCAN+rVV10 relaxation in a fixed cell, 9 runs (74 atoms, 60 k-points): from 37 s (1 step) to 1.7 min (9 steps) on 16 vCPUs (AMD EPYC), summing to 10 min.", "r²SCAN+rVV10 single point with band energies, 3 runs (74 atoms, bands at 39 k-points): from 20 s (20 k-points) to 26 s (16 k-points) on 16 vCPUs (AMD EPYC), summing to 70 s.", "Together these used 3.1 vCPU-hours."]}}